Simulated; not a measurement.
{"material": "C2/m NbTe₂(20-1) on P6₃/mmc Zr(0001)", "family": "joints between two conductors", "design": {"substrate": "Zr", "film": "NbTe2", "fit": 1}, "method": "One abrupt interface between two stoichiometric slabs in vacuum, at 0 K, with the film strained to the substrate. Indices are on the axes of each space group's standard setting. Each crystal was relaxed beforehand in r²SCAN+rVV10 in VASP. The learned potential PET-MAD ranked its faces and endings, and with D3 chose the arrangement, and but for magnetic metals and some other magnets set the film's thinning and inner displacements and each slab's far face, which DFT holds as they are. r²SCAN+rVV10 in our DFT code (PAW, 480 eV, dipole correction) relaxed up to 6 Å on each side of the interface, and the same atoms of each slab alone, for up to three pairs of endings. The values are those of the pair with the highest work of separation less the cost of its two cuts, which is the potential's less what the bare slabs gain in DFT.", "check_against_measurements": {"summary": "The works were compared with published values for 30 pairs. The 6 pairs of solid elements, whose values rest on estimated surface energies, were 0.27 J/m² off (root mean square), but the 24 of a metal on a carbide, nitride or boride, mostly measured as liquid drops and then raised by 28% (the median by which the solid metals' calculated surface energies exceed their liquids' measured surface tensions), were 1.3 J/m² too high on average, and their differences hardly beat predicting none (1.15 against 1.26 J/m²). The work functions of 41 faces, nearly all of elements, were 0.31 eV off, and 0.11 eV too low on average. Works between other compounds, and the distance, are unchecked. About a fifth of the library was added after this comparison: most of its magnets, ordered alloys and semimetals, every crystal of over 24 atoms, and those with Pr, Nd or a noble gas.", "properties": {"work of separation": {"bar": "missed, with an error in a change of 1.18 J/m², against a bar of 0.45 and 1.44 for predicting no change", "least_change_taken_as_resolved": "1.45 J/m²"}, "contact potential": {"bar": "missed, with an error in a change of 0.41 eV, against a bar of 0.30 and 0.82 for predicting no change", "least_change_taken_as_resolved": "0.45 eV"}}}, "warnings": ["Nothing tests how far the two crystals would react in time, or whether this interface could be grown. Other faces, endings or oxygen contents can give very different values."], "substrate": {"formula": "Zr", "space_group": "P6_3/mmc", "lattice_lengths_A": [3.236, 3.236, 5.14], "face": "(0001)", "cells_in_the_ending": 1, "outer_planes_before_relaxing": "Zr, Zr at 2.6 Å", "bare_work_function_eV": 4.39}, "film": {"formula": "NbTe2", "space_group": "C2/m", "lattice_lengths_A": [14.805, 3.678, 9.427], "face": "(20-1)", "cells_in_the_ending": 1, "outer_planes_before_relaxing": "Te₂, Te at 0.6 Å, Nb₃ at 2.0 Å", "on_the_relaxed_bare_face": "each element's outermost atom lies at a depth of 0.0 Å for Te and 1.9 Å for Nb", "note": "The lattice lengths are the unstrained crystal's, and the bare levels the strained film's.", "bare_work_function_eV": 5.04}, "fit": "3 cells of NbTe₂(20-1) on 12 of Zr(0001), with [132] along [1-100], in 108.8 Å² and 114 atoms; the film is strained by +1.6% and −0.3% in the plane and −0.5% along its normal", "values": {"work_of_separation_J_per_m2": 2.0, "shortest_distance_across_A": 2.82, "contact_potential_eV": 0.66}, "standard_errors": {}, "definitions": {"work_of_separation_J_per_m2": "The energy to part the interface into two relaxed slabs, with the film still strained.", "shortest_distance_across_A": "The shortest distance between an atom of the substrate and one of the film.", "contact_potential_eV": "The film's work function less the substrate's, on the bare faces that join."}, "search": ["the learned potential PET-MAD, with D3's dispersion, relaxed 32 placings, and has a work of separation of 2.23 J/m² for this one", "Zr ends, before relaxing and in one cell of its face, in Zr, Zr at 2.6 Å", "NbTe₂ ends, before relaxing and in one cell of its face, in Te₂, Te at 0.6 Å, Nb₃ at 2.0 Å"], "other_endings": [], "bonding": "shortest distance across 2.82 Å (Te–Zr, the film's atom first); contacts within 1.17 times their covalent radii and 0.7 Å of both atoms' shortest: Te–Zr 19.3 per nm² at 2.82–3.13 Å", "structure": {"cell_A": [[0.0, 11.211, 0.0], [-9.709, -5.605, 0.0], [0.0, 0.0, 38.4]], "symbols": "Zr Zr Zr Zr Zr Zr Zr Zr Zr Zr Zr Zr Zr Zr Zr Zr Zr Zr Zr Zr Zr Zr Zr Zr Zr Zr Zr Zr Zr Zr Zr Zr Zr Zr Zr Zr Zr Zr Zr Zr Zr Zr Zr Zr Zr Zr Zr Zr Zr Zr Zr Zr Zr Zr Zr Zr Zr Zr Zr Zr Te Te Te Nb Nb Nb Te Te Te Te Te Te Nb Nb Nb Te Te Te Te Te Te Nb Nb Nb Te Te Te Te Te Te Nb Nb Nb Te Te Te Te Te Te Nb Nb Nb Te Te Te Te Te Te Nb Nb Nb Te Te Te", "substrate_atoms": 60, "positions_from_the_learned_potential_A": [[-6.48, -1.87, 7.64], [-8.09, -0.94, 10.07], [-6.47, -1.87, 12.68], [-8.12, -0.86, 15.28], [-6.51, -1.84, 17.62], [-3.25, -1.87, 7.64], [-4.85, -0.94, 10.07], [-3.24, -1.87, 12.68], [-4.81, -0.92, 15.24], [-3.12, 9.31, 17.7], [-4.87, 0.93, 7.64], [-6.47, 1.87, 10.07], [-4.85, 0.93, 12.68], [-6.55, 1.84, 15.37], [-5.01, 0.86, 17.92], [-6.48, 3.74, 7.64], [-8.09, 4.67, 10.07], [-6.47, 3.74, 12.68], [-7.96, 4.69, 15.17], [-6.38, 3.69, 17.91], [-1.63, 0.93, 7.64], [-3.24, 1.87, 10.07], [-1.62, 0.93, 12.68], [-3.34, 1.86, 15.26], [-1.68, 1.02, 17.7], [-3.25, 3.74, 7.64], [-4.85, 4.67, 10.07], [-3.24, 3.74, 12.68], [-4.84, 4.67, 15.27], [-3.23, 3.68, 17.79], [-4.87, 6.54, 7.64], [-6.47, 7.47, 10.07], [-4.85, 6.54, 12.68], [-6.47, 7.47, 15.2], [-4.87, 6.61, 17.72], [-8.1, -4.67, 7.64], [-9.71, -3.74, 10.07], [-8.09, -4.67, 12.68], [-9.68, -3.72, 15.26], [-8.1, 6.45, 17.73], [-0.01, 3.74, 7.64], [-1.62, 4.67, 10.07], [-0.0, 3.74, 12.68], [-1.62, 4.59, 15.26], [-9.6, -1.83, 17.87], [-1.63, 6.54, 7.64], [-3.24, 7.47, 10.07], [-1.62, 6.54, 12.68], [-3.19, 7.46, 15.25], [-1.65, 6.39, 17.82], [-8.1, 0.93, 7.64], [-9.71, 1.87, 10.07], [-8.09, 0.93, 12.68], [-0.03, 7.34, 15.24], [-8.2, 1.13, 18.17], [-0.01, 9.34, 7.64], [-1.62, 10.27, 10.07], [-0.0, 9.34, 12.68], [-1.65, -0.86, 15.13], [-9.69, 3.75, 17.36], [-4.27, -1.93, 30.76], [-4.21, 1.68, 30.71], [-7.49, 3.63, 30.21], [-2.33, 9.64, 28.86], [-5.34, -0.11, 28.8], [-5.1, 3.21, 28.72], [-6.4, 5.48, 27.39], [-3.24, -0.01, 26.9], [-6.38, 1.69, 26.83], [-7.56, 3.68, 23.9], [-4.21, -1.97, 24.02], [-4.27, 1.95, 23.6], [-5.47, 4.21, 22.16], [-5.14, 7.38, 22.1], [-4.92, -0.26, 22.1], [-6.4, 1.89, 20.53], [-6.49, 5.72, 20.16], [-3.13, -0.09, 20.06], [-7.51, -3.8, 30.76], [-7.45, -0.19, 30.71], [-1.02, 7.37, 30.21], [-5.56, 7.77, 28.86], [-8.57, -1.98, 28.8], [-8.33, 1.34, 28.72], [-9.63, 3.62, 27.39], [-6.47, -1.88, 26.9], [-9.61, -0.17, 26.83], [-1.08, 7.48, 24.06], [-7.46, -3.94, 23.89], [-7.52, -0.11, 23.4], [-8.92, 2.09, 22.09], [-8.78, 5.49, 22.08], [-8.7, -2.41, 22.11], [-0.05, 5.49, 20.44], [-9.7, 3.68, 20.12], [-6.48, -1.86, 20.45], [-1.04, -0.06, 30.76], [-0.97, 3.55, 30.71], [-4.26, 5.5, 30.21], [-8.8, 5.9, 28.86], [-2.1, 1.76, 28.8], [-1.86, 5.08, 28.72], [-3.16, 7.35, 27.39], [-9.71, -3.75, 26.9], [-3.14, 3.56, 26.83], [-4.28, 5.67, 24.13], [-1.01, -0.18, 24.05], [-1.16, 3.71, 23.63], [-2.37, 5.99, 22.15], [-2.11, 9.3, 22.09], [-1.9, 1.4, 22.06], [-3.17, 3.66, 20.69], [-3.23, 7.51, 20.07], [-9.71, -3.9, 20.08]], "relaxed_positions_A": [[-6.48, -1.87, 7.64], [-8.09, -0.94, 10.07], [-6.47, -1.87, 12.68], [-8.17, -0.86, 15.23], [-6.63, -1.78, 17.61], [-3.25, -1.87, 7.64], [-4.85, -0.94, 10.07], [-3.24, -1.87, 12.68], [-4.82, -0.92, 15.32], [-3.04, 9.3, 17.73], [-4.87, 0.93, 7.64], [-6.47, 1.87, 10.07], [-4.85, 0.93, 12.68], [-6.58, 1.84, 15.41], [-4.97, 0.92, 17.94], [-6.48, 3.74, 7.64], [-8.09, 4.67, 10.07], [-6.47, 3.74, 12.68], [-7.96, 4.7, 15.15], [-6.43, 3.69, 17.9], [-1.63, 0.93, 7.64], [-3.24, 1.87, 10.07], [-1.62, 0.93, 12.68], [-3.39, 1.89, 15.26], [-1.68, 1.06, 17.66], [-3.25, 3.74, 7.64], [-4.85, 4.67, 10.07], [-3.24, 3.74, 12.68], [-4.86, 4.7, 15.28], [-3.33, 3.71, 17.79], [-4.87, 6.54, 7.64], [-6.47, 7.47, 10.07], [-4.85, 6.54, 12.68], [-6.5, 7.5, 15.22], [-4.89, 6.67, 17.71], [-8.1, -4.67, 7.64], [-9.71, -3.74, 10.07], [-8.09, -4.67, 12.68], [-9.68, -3.71, 15.25], [-8.14, 6.45, 17.74], [-0.01, 3.74, 7.64], [-1.62, 4.67, 10.07], [0.0, 3.74, 12.68], [-1.67, 4.54, 15.29], [-9.63, -1.85, 17.81], [-1.63, 6.54, 7.64], [-3.24, 7.47, 10.07], [-1.62, 6.54, 12.68], [-3.19, 7.48, 15.24], [-1.66, 6.4, 17.8], [-8.1, 0.93, 7.64], [-9.71, 1.87, 10.07], [-8.09, 0.93, 12.68], [-0.05, 7.32, 15.21], [-8.15, 1.04, 18.11], [-0.01, 9.34, 7.64], [-1.62, 10.27, 10.07], [0.0, 9.34, 12.68], [-1.64, -0.86, 15.18], [-9.59, 3.66, 17.35], [-4.21, -2.06, 30.8], [-4.14, 1.56, 30.75], [-7.43, 3.51, 30.25], [-2.26, 9.52, 28.89], [-5.27, -0.24, 28.84], [-5.03, 3.09, 28.75], [-6.33, 5.36, 27.42], [-3.17, -0.13, 26.93], [-6.31, 1.57, 26.86], [-7.57, 3.67, 23.97], [-4.21, -1.99, 24.04], [-4.27, 1.92, 23.61], [-5.47, 4.23, 22.23], [-5.09, 7.3, 22.12], [-4.89, -0.28, 22.12], [-6.39, 1.92, 20.45], [-6.45, 5.71, 20.14], [-3.09, -0.09, 20.07], [-7.44, -3.93, 30.8], [-7.38, -0.31, 30.75], [-0.95, 7.25, 30.25], [-5.5, 7.65, 28.89], [-8.5, -2.1, 28.84], [-8.27, 1.22, 28.75], [-9.57, 3.49, 27.42], [-6.4, -2.0, 26.93], [-9.55, -0.3, 26.86], [-1.05, 7.48, 24.1], [-7.45, -3.92, 23.93], [-7.5, -0.12, 23.38], [-8.91, 2.11, 22.14], [-8.77, 5.56, 22.12], [-8.7, -2.44, 22.13], [-0.1, 5.52, 20.38], [-9.69, 3.72, 20.17], [-6.44, -1.91, 20.47], [-0.97, -0.19, 30.8], [-0.91, 3.43, 30.75], [-4.19, 5.38, 30.25], [-8.73, 5.78, 28.89], [-2.03, 1.63, 28.84], [-1.79, 4.96, 28.75], [-3.1, 7.23, 27.42], [-9.64, -3.87, 26.93], [-3.07, 3.44, 26.86], [-4.27, 5.64, 24.2], [-1.0, -0.19, 24.07], [-1.15, 3.72, 23.66], [-2.38, 5.99, 22.21], [-2.13, 9.27, 22.11], [-1.86, 1.41, 22.08], [-3.18, 3.68, 20.72], [-3.23, 7.49, 20.07], [-9.71, -3.88, 20.06]], "largest_force_eV_per_A": 0.077}, "run_times": ["structure search with the learned potential PET-MAD and D3 (114 atoms): 168 s on 16 vCPUs (AMD EPYC).", "r²SCAN+rVV10 relaxation of a slab in our DFT code, 3 runs (54 to 114 atoms): 27 to 334 s each on 16 vCPUs (AMD EPYC, Intel Xeon).", "r²SCAN+rVV10 single point of a slab in our DFT code, 3 runs (54 to 114 atoms): 24 to 396 s each on 16 vCPUs (AMD EPYC, Intel Xeon)."]}